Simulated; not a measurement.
{"formula": "Sm2Pd2Pb", "space_group": "P4/mbm", "property": "electron–phonon coupling and superconductivity", "method": {"name": "Harmonic phonons and their coupling to the electrons by linear response in r²SCAN, without spin–orbit coupling, and then the isotropic Eliashberg equations, with an assumed μ* of 0.13, the conventional value (arXiv:cond-mat/9604124), which we take at the phonons' root mean square energy", "program": "our DFT code", "known_error": "In our tests on 39 superconductors it gave 0.3 to 5.5 times the measured transition temperature, and typically 1.3 times, on 20 its λ was typically 1.5 times the value inferred from experiment, and a few metals that hardly superconduct, or don't, got transitions of up to 12 K, but no crystal in those tests has 4f moments."}, "notes": ["The mesh of phonons stands for a supercell 11 Å wide. The electrons' smearing of 0.4 eV, with which the phonons were calculated, can hide a weak charge-density wave. For the sums over the Fermi surface, the phonons and their coupling were interpolated onto a much denser mesh.", "With an eighth of the points on the mesh for the Fermi surface, λ comes out within 1%, and the transition within 0.1 K. The full mesh's density of states is within 3% of the converged one. The phonons' own mesh wasn't refined. At q = (0, 0, 0.5), q = (0.5, 0, 0), q = (0.5, 0, 0.5) and q = (0.5, 0.5, 0.5) in the reciprocal axes of the cell that is given, where a distortion would double the primitive cell, the phonons are merely interpolated, so an instability there could be missed.", "A transition temperature of zero means that none was found down to 0.1 K.", "Our own script gets the gap at 0 K, which is Δ and not 2Δ, from the isotropic transition by Mitrović's fit, the coherence length from that gap, and the penetration depth from λ and the plasma energy, as means over directions for a crystal without defects.", "The remaining notes are on the crystal's structure and ground state.", "Sm is calculated as trivalent, with its 4f electrons held in the core, so their moment and levels are left out. Its PAW file is pslibrary's, regenerated with an added f projector that was set by agreement with VASP.", "The ground state's values with spin–orbit coupling are our DFT code's without it, plus the changes that VASP finds in r²SCAN, since our DFT code can't add it with our PAW files that hold 4f electrons in the core."], "caution": "Some of these results are doubtful; see the notes after them.", "structure": {"cell": {"a": 7.877, "c": 3.762}, "sites": [["Sm", "4g", 0.1762, 0.6762, 0], ["Pd", "4h", 0.3761, 0.8761, 0.5], ["Pb", "2b", 0, 0, 0.5]], "relaxed_in": "r²SCAN", "starting_structure": "a measured one from the Crystallography Open Database"}, "values": {"electron_phonon_coupling_lambda": 0.41, "lambda_by_the_element_that_moves": {"Sm": 0.16, "Pd": 0.14, "Pb": 0.11}, "three_lowest_branches_share_of_lambda_percent": 19, "most_strongly_coupled_share_of_the_zone_that_gives_half_of_lambda_percent": 45, "superconducting_temperature_without_4f_moments_K": 0.19, "superconducting_temperature_at_other_mu_star_without_4f_moments_K": {"0.10": 0.43, "0.16": 0}, "superconducting_temperature_anisotropic_without_4f_moments_K": 0.22, "superconducting_temperature_by_mcmillans_formula_without_4f_moments_K": 0.22, "superconducting_temperature_by_allen_and_dynes_formula_without_4f_moments_K": 0.22, "superconducting_gap_without_4f_moments_meV": 0.029, "london_penetration_depth_without_4f_moments_nm": 58, "coherence_length_without_4f_moments_nm": 2800, "sommerfeld_coefficient_with_phonon_enhancement_mJ_per_K2_per_mol_of_formula_units": 8.2, "states_of_both_spins_at_fermi_level_per_eV_per_atom": 0.49, "plasma_energy_eV": 4.0, "root_mean_square_fermi_speed_1e6_m_per_s": 0.54, "coupling_weighted_logarithmic_mean_phonon_energy_meV": 8.7, "coupling_weighted_root_mean_square_phonon_energy_meV": 10, "lambda_times_mean_square_phonon_energy_meV2": 41, "phonon_energy_below_which_half_of_lambda_lies_meV": 8.9, "highest_phonon_energy_meV": 20}, "ground_state": {"method": "r²SCAN", "program": "our DFT code", "energy_above_hull_meV_per_atom": 0, "magnetic_order_without_4f_moments": "none"}, "repeats": [{"of": "Eliashberg theory", "report": ["It gave no result. It stopped with an error."]}, {"of": "the Boltzmann equation for a metal", "report": ["It gave no result. It stopped with an error."]}], "notes_on_the_results": {"notes": ["The density of states is averaged over much less than 0.1 eV, and a mean over that range differs from it.", "The anisotropic transition temperature is from equations that let the gap vary over the Fermi surface, and follow the density of states away from the Fermi level. At a quarter of that temperature, the middle 90% of the states at the Fermi level have gaps of 0.026 to 0.048 meV, a spread of 72% of their mean. With a transition under 1 K, that spread is unsure, and isn't among the values.", "Spin fluctuations are left out, and if they are strong here they would lower the transition, or remove it. The 4f moments of Sm, which would break the pairs and could remove any transition, are left out. Spin–orbit coupling is left out, which may matter with Pb."]}, "run_times": {"this_property": ["Our DFT code, r²SCAN single point, 2 runs (10 atoms): 9 s (54 k-points) and 21 s (400 k-points) on 4 vCPUs (Intel Xeon).", "Our DFT code, r²SCAN relaxation (10 atoms, 160 k-points, 2 steps): 16 s on 4 vCPUs (Intel Xeon).", "Our DFT code, r²SCAN DFPT electron–phonon coupling with its ground state, Boltzmann resistivity and Eliashberg equations (10 atoms, 162 k-points, 6-point q-mesh, 3,072-point fine k- and q-mesh): 51 min on 60 vCPUs (Intel Xeon).", "Together these used 51 vCPU-hours."]}}